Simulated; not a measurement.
{"formula": "PtTe5", "space_group": "P2/m", "property": "band gap", "method": {"name": "HSE06, without phonons or spin–orbit coupling, but for the values that name the coupling", "program": "dft", "known_error": "In our tests HSE06 closed several narrow gaps, of up to 0.3 eV, and an optical one of 0.75 eV. A zero can also be false where the real crystal has a lower symmetry."}, "notes": ["The calculation keeps the crystal's symmetry, so it could miss a gap that needs orbitals or charges to order, or atoms to pair."], "values": {"band_gap_eV": 0.0, "band_gap_with_spin_orbit_eV": 0.0}, "structure": {"cell": {"a": 5.139, "b": 4.115, "c": 8.27, "beta": 91.21}, "sites": [["Pt", "1a", 0, 0, 0], ["Te", "1f", 0, 0.5, 0.5], ["Te", "2m", 0.2623, 0, 0.288], ["Te", "2n", 0.2905, 0.5, 0.8847]], "relaxed_in": "r²SCAN+rVV10", "starting_structure": "a calculated one from the Alexandria database"}, "ground_state": {"method": "r²SCAN+rVV10", "program": "dft", "energy_above_hull_meV_per_atom": 39, "band_gap_eV": 0.0, "band_gap_with_spin_orbit_eV": 0.0, "magnetic_order": "none"}, "notes_on_the_results": {"notes": ["When HSE06 is made self-consistent with spin–orbit coupling, there is still no gap."]}, "run_times": {"this_property": ["HSE06 single point with band energies (6 atoms, 96 k-points, bands at 10 k-points): 2.7 min on 16 vCPUs (AMD EPYC).", "HSE06 single point (6 atoms, 96 k-points): 37 s on 16 vCPUs (AMD EPYC).", "r²SCAN+SOC single point with band energies (6 atoms, 150 k-points, with a search for the band edges over many further k-points): 26 s on 16 vCPUs (AMD EPYC).", "HSE06+SOC single point with band energies (6 atoms, 96 k-points, bands at 3 k-points): 57 min on 16 vCPUs (AMD EPYC).", "r²SCAN single point, 2 runs (6 atoms): 5 s (48 k-points) and 21 s (500 k-points) on 4 vCPUs (AMD EPYC).", "r²SCAN single point with band energies, 2 runs (6 atoms, 252 k-points): 15 s (bands at 354 k-points) and 18 s (bands at 1,180 k-points) on 16 vCPUs (AMD EPYC).", "r²SCAN single point with band energies, 2 runs (6 atoms, 252 k-points): 15 s (bands at 35 k-points) and 15 s (bands at 30 k-points) on 4 vCPUs (AMD EPYC).", "Together these used 16 vCPU-hours."]}}